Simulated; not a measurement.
{"formula": "MgS", "space_group": "Fm-3m", "property": "the bulk modulus, at the volume where the RPA's energy is least", "method": {"name": "the RPA on the bulk modulus, starting from the crystal as relaxed in r²SCAN", "program": "VASP 6.6.1; our DFT code", "by_quantity": ["bulk modulus: RPA"], "in_general": "Exact exchange plus correlation in the random-phase approximation (RPA), on r²SCAN's orbitals, at five volumes, without vibrations. The ground state's own method gives the curve's shape. Against measurements listed by Goldzak et al. (2022) and Levämäki et al. (2014), it missed on average by 2% for seven simple insulators, 4% for ten nonmagnetic transition metals and 7% for five soft metals. r²SCAN missed by 3, 8 and 6%. VASP gives the exchange and correlation energies, or our DFT code for a soft metal, and in a check the other repeats them. Our own scripts choose the cells, combine and extrapolate the runs, and fit the curve.", "caveats": ["The error is judged from the energies' scatter and their changes with the settings, and from the error of the volume, on which a modulus depends steeply. It leaves out the RPA's own error."]}, "notes": ["VASP calculated the energy by the RPA, with exact exchange, on r²SCAN's orbitals, at 14.42, 15.94, 17.62, 19.47 and 21.52 Å³ per atom.", "The error is judged from the energies' scatter and their changes with the settings, and from the error of the volume, on which a modulus depends steeply. It leaves out the RPA's own error. The calculations went as far as 125 k-points."], "values": {"bulk_modulus_by_the_RPA_in_GPa": 83}, "structure": {"cell": {"a": 5.204}, "sites": [["Mg", "4a", 0, 0, 0], ["S", "4b", 0.5, 0.5, 0.5]], "relaxed_in": "r²SCAN", "starting_structure": "a measured one from the Crystallography Open Database"}, "notes_on_the_results": {"notes": ["Bulk modulus by the RPA: 83 ± 4 GPa, at zero pressure and without vibrations. That is at 17.34 Å³ per atom, where its energy is least.", "From the same cells r²SCAN gives 80 GPa, at its own 17.62 Å³ per atom, and 85 at the RPA's volume. The two methods' own moduli differ by no more than the error, so this doesn't settle which is the larger.", "At those volumes the RPA's energy lies 172, 33, 0, 56 and 181 meV per atom above the lowest of them, and r²SCAN's figures are 200, 46, 0, 41 and 154.", "r²SCAN's curve is scaled and tilted to fit the RPA's energies, which scatter about it by 0.7 meV per atom. The symmetry is kept, so nothing here tests whether the crystal is stable."], "on_the_method": {"uncertainty_of_the_calculation": {"bulk modulus": "3.4 GPa"}}}, "run_times": {"this_calculation": ["Our DFT code, r²SCAN relaxation in a fixed cell, 5 runs (2 atoms, 1,024 k-points, 1 step): 1 to 5 s each on 4 vCPUs, summing to 12 s."]}}